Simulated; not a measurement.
{"formula": "Sr3SnO", "space_group": "Pm-3m", "property": "point defect", "of": {"defect": "N on O's site"}, "method": {"name": "r²SCAN+rVV10 supercell at one k-point, searched from several starting structures in PBEsol, corrected for its size, and set against HSE06's band edges", "program": "VASP 6.6.1, with our DFT code for the band edges and the permittivity, and pydefect 0.10.1 for the correction", "known_error": "Twenty-four acceptors' levels were 0.26 eV from measured ones on average, and mostly too deep; formation energies were 0.5 eV off for Schottky and Frenkel pairs, nearly all in halides, and a like calculation of neutral oxygen vacancies was 0.8 eV off; those tests had no host whose gap r²SCAN closes."}, "notes": ["The values leave out spin–orbit coupling."], "caution": "Some of these results are doubtful; see the notes after them.", "structure": {"cell": {"a": 5.121}, "sites": [["Sr", "3c", 0, 0.5, 0.5], ["Sn", "1a", 0, 0, 0], ["O", "1b", 0.5, 0.5, 0.5]], "relaxed_in": "r²SCAN+rVV10", "starting_structure": "a calculated one from the Materials Project"}, "values": {"stable_charges": null, "transition_levels": null, "formation_energy_with_fermi_level_at_valence_band_top_eV": null, "formation_energy_with_fermi_level_in_mid_gap_eV": null}, "ground_state": {"method": "r²SCAN+rVV10", "program": "our DFT code", "energy_above_hull_meV_per_atom": 0, "magnetic_order": "none"}, "notes_on_the_results": {"notes": ["Charges from +1 to −1 were calculated, in a supercell of 50 atoms whose images lie 11.5 Å apart. There, at one mean-value k-point, away from Γ, VASP relaxed six defect structures with PBEsol, and then, with r²SCAN+rVV10, the best at each charge that the defect held. A relaxation stops, often at its first step in the second functional, once it is predicted to gain under 4 meV more in the first or 8 meV in the second, and that gain is counted. One that runs out of steps may have up to 50 meV left. The size correction (after Kumagai and Oba) uses a static permittivity of 47, from our DFT code's perturbation theory with r²SCAN. That functional gives this crystal next to no gap, so the permittivity is a rough one, from a coarse k-mesh that avoids the points of high symmetry.", "The band edges are HSE06's, by our DFT code, 0.2 eV apart. Aligned by the mean electrostatic potential, HSE06's valence-band top lies 0.12 eV below r²SCAN+rVV10's, and its conduction-band bottom 0.04 eV above r²SCAN+rVV10's, whose gap is 0.00 eV with the supercell's settings. Since its bands meet or nearly do, r²SCAN+rVV10's edges needn't be the same states as HSE06's, so whatever rests on them is rough. Unless it is said below, a deep level stays put while those edges move, so its depth changes by that edge's shift.", "The defect's levels aren't settled, since at a charge of +1 the whole cell rearranged.", "The study goes on without counting those runs of the defect, so none of the numbers below is settled. That leaves no calculated state at a charge of +1, though one there may be stable. It may lie far lower, so any formation energy below may be far too high, and any charge beyond those that were calculated is a guess. As the Fermi level rises through the gap, the defect's charge goes from 0 to −1. (0/−1) is shallow: no deeper state of its hole was found, and a hydrogen-like model with a calculated band mass of 0.16 free-electron masses binds it by under 0.01 eV.", "At a charge of −1, it has 6 Sr at 2.53 Å, where O had 6 Sr at 2.56 Å.", "Formation energy, not settled: −0.75 eV with the Fermi level in mid-gap (−0.67 eV at the valence-band top and −0.83 eV at the conduction-band bottom), under the conditions of growth that favour the defect most, with chemical potentials, counted from the elements at 0 K, of −1.03 eV for N and −5.43 eV for O, in equilibrium with solid Sr₆Sn₂ON from the Materials Project. Where the energy is below zero, the defect would form until it had moved the Fermi level.", "At a charge of +1 at least one starting structure didn't settle, or rearranged the whole cell, and is left out.", "These further numbers aren't settled. A state at a charge of +1 isn't counted, since the whole cell rearranged. If it is counted, then by r²SCAN+rVV10's own states, at +1 and −1, the uncounted state at a charge of +1 misses being stable by 6.39 eV. A carrier in a wide orbital is counted from its band edge there, and moves with it from r²SCAN to HSE06. The energy of so spread a hole depends on the cell. At its one k-point, the perfect crystal's highest filled level lies 0.61 eV below the valence-band top.", "With so narrow a gap in r²SCAN the bands are far from parabolic, so the band mass is rough, and so is a shallow level's depth. Only the nearest neighbours are listed, so longer bonds may be left out.", "The remaining notes are on the crystal's structure and ground state.", "The ground state's bands, in r²SCAN+rVV10, touch or overlap only slightly, and that functional can close a real gap."]}, "run_times": {"this_property": ["Our DFT code, r²SCAN single point, 2 runs (5 atoms): 6 s (5×5×5 k-mesh) and 9 s (686 k-points) on 4 vCPUs (AMD EPYC).", "Our DFT code, r²SCAN single point with band energies, 4 runs (5 atoms): from 5 s (128 k-points, bands at 4 k-points) to 22 s (500 k-points, bands at 204 k-points) on 4 vCPUs (AMD EPYC), summing to 47 s.", "Our DFT code, HSE06 single point (5 atoms, 108 k-points): 8 s on 16 vCPUs (AMD EPYC).", "Our DFT code, HSE06 single point with band energies, 3 runs (5 atoms, 108 k-points, bands at 2 k-points): 16 to 23 s each on 16 vCPUs (AMD EPYC), summing to 59 s.", "Our DFT code, r²SCAN DFPT permittivity and Born charges with their ground state (5 atoms, 54 k-points): 31 s on 4 vCPUs (AMD EPYC).", "Our DFT code, r²SCAN DFPT Γ-point phonons with their ground state (5 atoms, 54 k-points): 1.8 min on 4 vCPUs (AMD EPYC).", "pydefect, finite-size charge corrections, 6 runs: 2 to 4 s each on 4 vCPUs (Intel Xeon), summing to 14 s.", "Its runs, timed or not, include those on the perfect crystal, and any on an element, but not those behind its hull of competing phases."]}}